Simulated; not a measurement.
{"formula": "Li2BaBr4", "space_group": "I-42d", "property": "orbital make-up of the electronic states", "method": {"name": "r²SCAN+rVV10, with Löwdin's projections of the states", "program": "our DFT code", "known_error": "In our tests on 61 crystals, our DFT code and VASP agreed within 0.05 eV on a centre and 1 point on a share nine times in ten, but another choice of orbitals often changes a share by 10 to 60% of itself, and typically moves a centre by 0.1 eV, or by 0.3 for an early metal's d and 0.7 for a metal's p."}, "notes": ["Our DFT code projects the states on free atoms' orbitals, made orthogonal by Löwdin's method, and our own script averages over energy, so counts and shares are approximate.", "A shell's centre is the mean energy of the middle 80% of its filled states, over all its element's atoms, and its marks are the means around their 10% and 90% points. Its count includes its share of the bonds, so a formally empty shell has one too.", "Energies are from the valence-band top, and states are counted down to −17 eV. A shell may have gaps between its marks, so its centre is a mean and needn't be a level. Weight in a distant band can pull a mark far out, and the centre too.", "The shares of the highest filled and the lowest empty state are means over any states that are degenerate with them. Those within 0.3 eV can differ, since a flatter band nearby can outweigh that state.", "The empty d shell of Ba is projected on for the shares, and not for the counts.", "The d shell of Ba is wide enough to take in part of the neighbours' states, so its weight in the filled states can be too high.", "These states are calculated without spin–orbit coupling, which would split Ba 5p and Br 4p.", "The remaining notes are on the crystal's structure and ground state.", "The gap of a halide in r²SCAN+rVV10 is typically 25 to 35% too narrow, by our tests."], "caution": "Some of these results are doubtful; see the notes after them.", "structure": {"cell": {"a": 10.044, "c": 8.207}, "sites": [["Li", "8d", 0.4385, 0.25, 0.125], ["Ba", "4a", 0, 0, 0], ["Br", "16e", 0.0375, 0.6926, 0.9069]], "relaxed_in": "r²SCAN+rVV10", "starting_structure": "a calculated one from the Alexandria database"}, "values": {"filled_shells": {"Ba 5p": {"electrons_per_atom": 6.0, "centre_eV": -11.11, "lower_mark_eV": -11.6, "upper_mark_eV": -11.0}, "Br 4p": {"electrons_per_atom": 5.8, "centre_eV": -1.17, "lower_mark_eV": -2.1, "upper_mark_eV": -0.3}}, "shares_within_0.3_eV_of_the_valence_band_top_percent": {"Br 4p": 97, "Ba 5d": 1, "the rest": 2}, "shares_within_0.3_eV_of_the_conduction_band_bottom_percent": {"Ba 5d": 4, "Br 4p": 2, "the rest": 93}, "shares_of_the_highest_filled_state_percent": {"Br 4p": 98, "Ba 5d": 1, "the rest": 1}, "shares_of_the_lowest_empty_state_percent": {"Ba 5d": 3, "the rest": 97}}, "ground_state": {"method": "r²SCAN+rVV10", "program": "our DFT code", "energy_above_hull_meV_per_atom": 54, "magnetic_order": "none"}, "notes_on_the_results": {"notes": ["The highest energy at which Ba 5p holds most of the states is −10.93 eV, and the next band begins 8.55 eV above that.", "The rest of the states lies in shells that aren't named, such as most elements' outer s, or in no orbital, as between the atoms. At the conduction-band bottom it is so large that the named shells are a poor description. Most metals' empty p shells aren't projected on, so their neighbours' counts and shares take in part of that weight."]}, "run_times": {"this_property": ["Our DFT code, r²SCAN+rVV10 single point with density of states, 2 runs (14 atoms, 4×4×4 k-mesh, 9×9×9 k-mesh for the density of states): 41 to 64 s each on 16 vCPUs (Intel Xeon).", "Of these, the runs added for the analysis of the shells (methods run: r²SCAN+rVV10) used 11 vCPU-minutes.", "Of these, the runs added for the analysis of the band edges (methods run: r²SCAN+rVV10) used 17 vCPU-minutes.", "A calculation may also rest on runs that weren't added for it."]}}